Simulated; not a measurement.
{"subject": "Diffusion of one Mn adatom at an A step (with a square microfacet) of Mg(0001)", "series": ["Adatoms at an A step (with a square microfacet) of Mg(0001), in which the adatom changes", "Mn adatoms at an A step (with a square microfacet) of metals' close-packed faces, in which the substrate's metal changes"], "substrate": "The cell has Mg₁₀₈ and one adatom, in 9.53 × 22.60 Å at 90°, and is 26.3 Å high. It was cut from the hcp crystal (a = 3.177 Å in r²SCAN+rVV10, and r²SCAN+rVV10's c/a of 1.618), with close-packed rows along x, and its lowest 54 atoms are held. The slab is the vicinal (1 0 -1 8) face, whose straight steps have no kinks and lie only four or five rows apart. The clean slab was relaxed in each semilocal method, also from one random shake, which found nothing lower by over 0.02 eV. No other reconstruction was tried, whatever the real face does.", "method": {"r²SCAN+rVV10": "Plane-wave PAW in the DFT code, with a cutoff of 510 eV (the middle of a smooth one), 4 × 2 k-points shifted off Γ, Gaussian smearing of 0.15 eV extrapolated to zero, and a dipole correction. Spin is collinear, with a free moment. Each site and saddle is converged to 0.03 eV/Å on DFT's own forces, and each saddle's DFT curvature along its path is negative or nearly zero, unless a doubt says otherwise. Forces had an SCF tolerance of 1e-6 eV an atom, which is looser than the default. Each energy had the default, and the program's search for lower electronic states.", "PBEsol": "Converged in the same way at its own lattice constant (-0.0%), with a cutoff of 420 eV. r²SCAN+rVV10's points didn't give its barriers, so it had a search of its own, from those paths.", "RPBE": "Converged in the same way at its own lattice constant (+1.7%), with a cutoff of 420 eV. Its points began at r²SCAN+rVV10's, and it had no search of its own for other sites or paths.", "search": "The learned potential PET-OMat-S v1.0.0, corrected to this case's 45 r²SCAN+rVV10 points, proposed the structures. From 22 unlike places it found 4 sites and traced 5 paths between sites, and 2 exchanges with one surface atom, of which DFT followed the lowest if it came within about 0.6 eV of the hops. Every energy here is DFT's, but which sites a saddle joins, and the stability of each point in other directions, rest on that corrected potential.", "left_out": "The energies have no zero-point or thermal part, and no spin–orbit coupling. The cell is neutral, and the surface has no defects but those named."}, "known_errors": ["Against 5 measured barriers along steps, r²SCAN+rVV10's median error is 35% (0.27 eV), and against 10 measured Ehrlich–Schwoebel barriers it is 0.15 eV (120% of their mean size), with 0.68 eV the worst. PBEsol's are 39% and 136%, and RPBE's 30% and 98%. Always guessing the median measured value would err by 18% and 0.05 eV (44%), so both miss our marks. It was noticed afterwards that one measured descent probably counts from a trap at the step's brink. Counted so, r²SCAN+rVV10's median error falls to 0.10 eV (85%), which still misses. Real steps have kinks, at which descent can be easier. On flat faces, mostly of metals, r²SCAN+rVV10's barriers have a median error of 26% against 87 measurements, which misses our mark of 20%.", "Against 26 measured adsorption energies of metal atoms, nearly all on metals, r²SCAN+rVV10's median error is 26% (0.53 eV; always guessing the measured median gives 15%), and it binds too strongly in 21. That misses our mark of 10%.", "A harder search from other starts, begun on another potential, was made for 7 random cases of this sort (1 slower one had not ended, and may do worse). It changed none of 27 barriers by over 0.03 eV, and 1 more had a value in only one of the searches. Rearranged structures are only met by chance, and it met one over 0.1 eV below the usual search's lowest in none of those cases.", "In 4 random cases at steps, one more layer with a finer k-mesh and more vacuum changed barriers by a mean of 0.02 eV (4% of their mean size) and at most 0.05 eV, and adsorption energies by a mean of 0.01 eV (1% or less of their mean size) and at most 0.01 eV. It changed one case's Ehrlich–Schwoebel barriers by more, from +0.09 to -0.06 eV by a hop, and from -0.07 to -0.16 by exchange. Wider terraces weren't tried. "], "meanings": "An adsorption energy is from the clean slab and the free atom, and is negative where the atom binds. The terrace's hop runs along the step, between the first and second rows behind the edge's own, though here its highest saddle lies between the second and the third in r²SCAN+rVV10, PBEsol and RPBE. A barrier for descending counts from the lowest site at the brink, or from the terrace's if the brink has none. An Ehrlich–Schwoebel barrier is the descent's saddle less that of the terrace's hop. In an exchange the adatom takes the place of an atom of the edge, and pushes it out to the step's foot. Exchange on the terrace and along the foot isn't covered, though on some (100) faces it is the terrace's easier move.", "doubts": ["Some of these results are doubtful; see the notes after them."], "energies_eV": {"barrier for hopping on the terrace": {"r²SCAN+rVV10": 0.009, "PBEsol": 0.02, "RPBE": 0.012}, "barrier for hopping along the step's foot": {"r²SCAN+rVV10": 0.35, "PBEsol": 0.365, "RPBE": 0.326}, "barrier for descending by a hop": {"r²SCAN+rVV10": 0.299, "PBEsol": 0.255, "RPBE": 0.211}, "Ehrlich–Schwoebel barrier, by a hop": {"r²SCAN+rVV10": 0.236, "PBEsol": 0.26, "RPBE": 0.118}, "barrier for descending by exchange": {"r²SCAN+rVV10": 0.012, "PBEsol": 0.005, "RPBE": 0.009}, "Ehrlich–Schwoebel barrier, by exchange": {"r²SCAN+rVV10": -0.051, "PBEsol": 0.009, "RPBE": -0.084}, "energy at the step's foot, from the terrace": {"r²SCAN+rVV10": -0.857, "PBEsol": -0.892, "RPBE": -0.777}, "adsorption energy at the step's foot": {"r²SCAN+rVV10": -2.326, "PBEsol": -2.588, "RPBE": -1.965}, "adsorption energy in the rearranged structure": {"r²SCAN+rVV10": -2.492}}, "agreement_between_methods": ["The barrier for hopping along the step's foot spans 0.039 eV among these 3 methods, or 11% of their mean size.", "The adsorption energy at the step's foot spans 0.623 eV among these 3 methods, or 27% of their mean size.", "Of descent by a hop and descent by exchange, descent by exchange is lower in r²SCAN+rVV10, PBEsol and RPBE."], "rates_per_second": {"about": "At 25, 100, 250 and 400 °C, for crossing one copy of that saddle from the site that its barrier counts from, by transition-state theory with no tunnelling or recrossing. Every method takes r²SCAN+rVV10's prefactors, which treat the adatom alone, on a held slab, as a quantum harmonic oscillator. The prefactors haven't been checked against measurements, and an error of 0.1 eV in a barrier changes a rate 49-fold at 25 °C and 5.6-fold at 400 °C.", "hopping on the terrace": {"prefactor": "1.3e12, 1.3e12, 1.3e12, 1.3e12 (from vibrations of 1.1, 2.3 and 3.5 THz at the site, and 2.1 and 3.5 THz across the saddle)", "note": "The barrier is under 3 kT from 25 °C in r²SCAN+rVV10, PBEsol and RPBE. The motion is then no longer by separate hops, and the rate is only a scale.", "r²SCAN+rVV10": "8.9e11, 9.6e11, 1.0e12, 1.1e12", "PBEsol": "5.8e11, 6.8e11, 8.1e11, 9.0e11", "RPBE": "7.9e11, 8.7e11, 9.7e11, 1.0e12", "fastest_over_slowest": "1.5, 1.4, 1.3, 1.2"}, "hopping along the step's foot": {"prefactor": "3.1e12, 3.1e12, 3.1e12, 3.1e12 (from vibrations of 2.9, 3.2 and 3.5 THz at the site, and 2.9 and 3.7 THz across the saddle)", "r²SCAN+rVV10": "3.7e6, 5.8e7, 1.3e9, 7.3e9", "PBEsol": "2.1e6, 3.6e7, 9.3e8, 5.7e9", "RPBE": "9.5e6, 1.2e8, 2.2e9, 1.1e10", "fastest_over_slowest": "4.6, 3.4, 2.4, 2"}, "descending by a hop": {"prefactor": "2.0e12, 1.9e12, 1.9e12, 1.9e12 (from vibrations of 1.6, 2.9 and 3.5 THz at the site, and 2.5 and 3.4 THz across the saddle)", "r²SCAN+rVV10": "1.7e7, 1.8e8, 2.6e9, 1.1e10", "PBEsol": "9.6e7, 7.0e8, 6.8e9, 2.4e10", "RPBE": "5.3e8, 2.8e9, 1.8e10, 5.1e10", "fastest_over_slowest": "31, 15, 7, 4.6"}, "descending by exchange": {"prefactor": "1.3e12, 1.3e12, 1.3e12, 1.3e12 (assumed to be that for hopping on the terrace, so these rates may be tenfold off or more)", "note": "The barrier is under 3 kT from 25 °C in r²SCAN+rVV10, PBEsol and RPBE. The motion is then no longer by separate hops, and the rate is only a scale.", "r²SCAN+rVV10": "7.9e11, 8.7e11, 9.7e11, 1.0e12", "PBEsol": "1.0e12, 1.1e12, 1.1e12, 1.2e12", "RPBE": "8.9e11, 9.6e11, 1.0e12, 1.1e12", "fastest_over_slowest": "1.3, 1.2, 1.2, 1.1"}}, "sites_and_saddles_in_r²SCAN+rVV10": {"terrace site": {"nearest_neighbours_A": "2 Mg at 2.82, 1 Mg at 3.07", "distance_beyond_the_edge's_row_A": -5.67, "height_over_the_edge's_row_A": 2.17, "most_displaced_atom_of_the_slab": "Mg, by 0.18 Å", "adatom's_Hirshfeld_moment_muB": 5.02, "cell's_moment_muB": 4.99, "change_in_the_work_function_eV": -0.07, "atoms_around_the_adatom_A": "Mn 0.00 0.00 0.00; Mg 1.67 0.81 -2.12; Mg -1.67 0.81 -2.12; Mg 0.00 -1.84 -2.45; Mg 0.00 3.26 -1.22; Mg -3.18 -1.87 -2.50; Mg 3.18 -1.87 -2.50"}, "saddle on the terrace": {"energy_over_the_terrace_site_eV": 0.009, "nearest_neighbours_A": "1 Mg at 2.81, 1 Mg at 2.83, 1 Mg at 3.10", "distance_beyond_the_edge's_row_A": -6.43, "height_over_the_edge's_row_A": 2.2, "most_displaced_atom_of_the_slab": "Mg, by 0.21 Å", "adatom's_Hirshfeld_moment_muB": 5.01, "cell's_moment_muB": 4.86, "change_in_the_work_function_eV": -0.07, "adatom's_rough_share_of_the_motion_along_the_path": 0.88, "atoms_around_the_adatom_A": "Mn 0.00 0.00 0.00; Mg 1.14 1.66 -1.97; Mg -0.56 -1.15 -2.53; Mg -2.06 1.50 -1.76; Mg 2.58 -1.09 -2.26; Mg -0.49 4.14 -1.13"}, "site at the brink": {"energy_over_the_terrace_site_eV": -0.054, "nearest_neighbours_A": "1 Mg at 2.76, 1 Mg at 2.80, 1 Mg at 3.14, 1 Mg at 3.16", "distance_beyond_the_edge's_row_A": -1.15, "height_over_the_edge's_row_A": 1.97, "most_displaced_atom_of_the_slab": "Mg, by 0.49 Å", "adatom's_Hirshfeld_moment_muB": 4.91, "cell's_moment_muB": 4.88, "change_in_the_work_function_eV": -0.08, "atoms_around_the_adatom_A": "Mn 0.00 0.00 0.00; Mg 0.80 2.04 -1.68; Mg -0.97 -1.10 -2.38; Mg 2.15 -0.92 -2.10; Mg -2.35 1.49 -1.49; Mg 3.94 1.59 -1.59"}, "saddle of the descent by a hop": {"energy_over_the_terrace_site_eV": 0.245, "nearest_neighbours_A": "1 Mg at 2.81, 1 Mg at 2.82", "distance_beyond_the_edge's_row_A": 0.89, "height_over_the_edge's_row_A": 2.06, "most_displaced_atom_of_the_slab": "Mg, by 0.09 Å", "adatom's_Hirshfeld_moment_muB": 4.95, "cell's_moment_muB": 4.78, "change_in_the_work_function_eV": -0.14, "adatom's_rough_share_of_the_motion_along_the_path": 0.96, "atoms_around_the_adatom_A": "Mn 0.00 0.00 0.00; Mg 1.65 -0.35 -2.25; Mg -1.66 -0.35 -2.25; Mg 0.00 -2.96 -2.69; Mg -0.01 -0.50 -4.85; Mg 1.58 2.18 -4.11; Mg -1.59 2.18 -4.11"}, "saddle of the descent by exchange": {"energy_over_the_terrace_site_eV": -0.042, "nearest_neighbours_A": "1 Mg at 2.72, 1 Mg at 2.82, 1 Mg at 2.98, 1 Mg at 3.16", "distance_beyond_the_edge's_row_A": -0.98, "height_over_the_edge's_row_A": 1.72, "most_displaced_atom_of_the_slab": "Mg, by 0.91 Å, with its neighbours 1 Mn at 2.72, 1 Mg at 2.88, 1 Mg at 3.12, 1 Mg at 3.16, 1 Mg at 3.25 Å", "adatom's_Hirshfeld_moment_muB": 4.86, "cell's_moment_muB": 4.85, "change_in_the_work_function_eV": -0.07, "adatom's_rough_share_of_the_motion_along_the_path": 0.35, "atoms_around_the_adatom_A": "Mn 0.00 0.00 0.00; Mg -0.58 2.23 -1.45; Mg 1.26 -1.36 -2.13; Mg -1.89 -1.19 -1.97; Mg 2.60 1.27 -1.28; Mg -3.60 1.32 -1.32"}, "site at the step's foot": {"energy_over_the_terrace_site_eV": -0.857, "nearest_neighbours_A": "2 Mg at 2.87, 2 Mg at 2.93, 1 Mg at 3.06", "distance_beyond_the_edge's_row_A": 2.61, "height_over_the_edge's_row_A": -0.24, "most_displaced_atom_of_the_slab": "Mg, by 0.17 Å", "adatom's_Hirshfeld_moment_muB": 4.77, "cell's_moment_muB": 4.74, "change_in_the_work_function_eV": 0.02, "atoms_around_the_adatom_A": "Mn 0.00 0.00 0.00; Mg -1.64 -0.04 -2.36; Mg 1.64 -0.04 -2.36; Mg 1.59 -2.45 -0.28; Mg -1.58 -2.45 -0.27; Mg 0.00 2.59 -1.64; Mg 0.00 -2.68 -2.98"}, "saddle along the step's foot": {"energy_over_the_terrace_site_eV": -0.507, "nearest_neighbours_A": "1 Mg at 2.74, 1 Mg at 2.93, 2 Mg at 3.11", "distance_beyond_the_edge's_row_A": 3.13, "height_over_the_edge's_row_A": -0.28, "most_displaced_atom_of_the_slab": "Mg, by 0.35 Å", "adatom's_Hirshfeld_moment_muB": 4.88, "cell's_moment_muB": 4.69, "change_in_the_work_function_eV": 0.0, "adatom's_rough_share_of_the_motion_along_the_path": 0.9, "atoms_around_the_adatom_A": "Mn 0.00 0.00 0.00; Mg 0.00 -0.59 -2.68; Mg 0.00 -2.90 -0.38; Mg -1.56 2.09 -1.71; Mg 1.56 2.09 -1.71; Mg 3.14 -0.54 -2.27; Mg -3.14 -0.54 -2.27"}, "rearranged structure": {"energy_over_the_terrace_site_eV": -1.024, "nearest_neighbours_A": "2 Mg at 2.94, 1 Mg at 2.98, 2 Mg at 3.01, 1 Mg at 3.08, 2 Mg at 3.12", "distance_beyond_the_edge's_row_A": 0.01, "height_over_the_edge's_row_A": -0.15, "most_displaced_atom_of_the_slab": "Mg, by 2.96 Å, with its neighbours 1 Mn at 2.94, 1 Mg at 2.95, 1 Mg at 3.03, 1 Mg at 3.06, 1 Mg at 3.22 Å", "adatom's_Hirshfeld_moment_muB": 4.59, "cell's_moment_muB": 4.6, "change_in_the_work_function_eV": -0.01, "atoms_around_the_adatom_A": "Mn 0.00 0.00 0.00; Mg -1.56 -0.13 -2.49; Mg -1.41 2.49 0.68; Mg 1.60 -0.17 -2.51; Mg -1.55 -2.55 -0.37; Mg 1.57 -2.55 -0.35; Mg 0.11 2.47 -1.85; Mg -3.11 0.03 0.22; Mg 3.12 0.02 0.13"}}, "clean_surface": {"work_function_eV": {"r²SCAN+rVV10": 3.79, "PBEsol": 3.72, "RPBE": 3.6}}, "free_atom": {"moment_muB": {"r²SCAN+rVV10": 5.0, "PBEsol": 5.0, "RPBE": 5.0}}, "notes_on_the_results": {"doubts": ["The search met a structure in which the atom has gone beneath the surface, or displaced or reacted with its atoms, and which is 0.17 eV lower in r²SCAN+rVV10 and 0.25 eV lower in PBEsol. So any barriers are those of a metastable adatom. In r²SCAN+rVV10 that structure is the exchange's end."]}, "run_times": ["r²SCAN+rVV10 relaxation of a bulk metal in the DFT code (2 atoms): 15 s on 8 vCPUs (AMD EPYC).", "r²SCAN+rVV10 relaxation of a clean slab (108 atoms): 662 s on 16 vCPUs (Intel Xeon 6975P-C).", "search for sites and paths on the learned potential PET-OMat-S v1.0.0 (109 atoms): 230 s on 8 vCPUs (Intel Xeon).", "r²SCAN+rVV10 single points that steer the search in the DFT code, 15 runs (109 atoms): 19 to 33 s each on one H100.", "search for sites and paths on the learned potential PET-OMat-S v1.0.0, corrected to the DFT points so far, 10 runs (109 atoms): 178 to 725 s each on 8 vCPUs (AMD EPYC, Intel Xeon).", "r²SCAN+rVV10 points that settle a minimum, and its search for lower states, in the DFT code, 4 runs (109 atoms): 36 to 57 s each on one H100.", "r²SCAN+rVV10 points that settle a saddle, and its search for lower states, in the DFT code, 5 runs (109 atoms): 53 to 83 s each on one H100.", "r²SCAN+rVV10 single point of a clean slab, with the search for lower states, in the DFT code (108 atoms): 30 s on one H100.", "r²SCAN+rVV10 states of a free atom in the DFT code (1 atoms): 39 s on 8 vCPUs (AMD EPYC).", "r²SCAN+rVV10 single points for the adatom's vibrations in the DFT code, 6 runs (109 atoms): 45 to 68 s each on one H100.", "PBEsol relaxation of a bulk metal in the DFT code (2 atoms): 7 s on 8 vCPUs (AMD EPYC).", "PBEsol relaxation of a clean slab, 2 runs (108 atoms): 31 to 399 s each on 16 vCPUs (AMD EPYC, AMD EPYC 9755).", "PBEsol single point of a clean slab, with the search for lower states, in the DFT code (108 atoms): 446 s on 16 vCPUs (Intel Xeon 6975P-C).", "PBEsol states of a free atom in the DFT code (1 atoms): 10 s on 8 vCPUs (AMD EPYC).", "PBEsol points that settle a minimum, and its search for lower states, in the DFT code, 7 runs (109 atoms): 25 to 48 s each on one H100.", "PBEsol points that settle a saddle, and its search for lower states, in the DFT code, 7 runs (109 atoms): 31 to 80 s each on one H100.", "PBEsol single points that steer the search in the DFT code, 8 runs (109 atoms): 11 to 18 s each on one H100.", "RPBE relaxation of a bulk metal in the DFT code (2 atoms): 7 s on 8 vCPUs (AMD EPYC).", "RPBE relaxation of a clean slab, 2 runs (108 atoms): 67 to 487 s each on 16 vCPUs (Intel Xeon).", "RPBE single point of a clean slab, with the search for lower states, in the DFT code (108 atoms): 505 s on 16 vCPUs (AMD EPYC 9755).", "RPBE states of a free atom in the DFT code (1 atoms): 13 s on 8 vCPUs (AMD EPYC).", "RPBE points that settle a minimum, and its search for lower states, in the DFT code, 3 runs (109 atoms): 32 to 38 s each on one H100.", "RPBE points that settle a saddle, and its search for lower states, in the DFT code, 5 runs (109 atoms): 33 to 69 s each on one H100."]}